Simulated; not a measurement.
{"formula": "C17H17N3Zn", "space_group": "C2/c", "property": "electric field gradients and quadrupole couplings", "method": {"name": "r²SCAN+rVV10", "program": "dft", "known_error": "In our tests on 74 crystals, 83 quadrupole couplings of various elements lay typically 10% from the measured ones, and within 25% four times in five, though small ones can be far off."}, "notes": ["The gradients are for atoms at rest. Vzz is the tensor's principal value of largest size. A coupling is the size of eQVzz/h, for the isotope's tabulated quadrupole moment Q (Stone, IAEA, INDC(NDS)-0833, 2021). A site's number counts its element's sites in the structure's order.", "Our tests had no ²H, and no ¹⁴N in a molecule. Where water or a CH₃, NH₃ or NH₄ group turns, a measured coupling is an average, and can be far smaller."], "caution": "The crystal's structure or ground state is in some doubt; see the notes after the results.", "structure": {"cell": {"a": 17.254, "b": 8.924, "c": 11.658, "beta": 128.33}, "sites": [["N", "4e", 0, 0.0274, 0.25], ["N", "8f", 0.0928, 0.192, 0.1812], ["H", "4e", 0, 0.5951, 0.25], ["H", "8f", 0.0878, 0.2642, 0.6782], ["H", "8f", 0.0962, 0.3841, 0.5162], ["H", "8f", 0.1352, 0.4749, 0.4267], ["H", "8f", 0.1298, 0.4019, 0.157], ["H", "8f", 0.1514, 0.1379, 0.6123], ["H", "8f", 0.1806, 0.295, 0.4992], ["H", "8f", 0.2277, 0.3094, 0.0812], ["H", "8f", 0.2375, 0.0297, 0.0576], ["Zn", "4e", 0, 0.2741, 0.25], ["C", "4e", 0, 0.7166, 0.25], ["C", "8f", 0.0479, 0.0485, 0.7116], ["C", "8f", 0.0494, 0.2048, 0.7104], ["C", "8f", 0.0991, 0.0435, 0.1717], ["C", "8f", 0.1142, 0.3653, 0.4419], ["C", "8f", 0.1379, 0.2825, 0.1489], ["C", "8f", 0.1499, 0.0183, 0.6256], ["C", "8f", 0.1922, 0.2303, 0.1059], ["C", "8f", 0.1976, 0.0767, 0.0934]], "relaxed_in": "r²SCAN+rVV10", "starting_structure": "a measured one from the Crystallography Open Database"}, "values": {"sites": {"N1": {"Vzz_1e21_V_per_m2": -7.87, "asymmetry": 0.07, "Vzz_axis": "along b", "isotope": "14N", "quadrupole_coupling_size_MHz": 3.89, "highest_NQR_line_MHz": 2.99}, "N2": {"Vzz_1e21_V_per_m2": -9.0, "asymmetry": 0.26, "Vzz_axis": "at 58° to its shortest bond (to C)", "isotope": "14N", "quadrupole_coupling_size_MHz": 4.45, "highest_NQR_line_MHz": 3.62}, "H1": {"Vzz_1e21_V_per_m2": 2.73, "asymmetry": 0.05, "isotope": "2H", "quadrupole_coupling_size_MHz": 0.189, "highest_NQR_line_MHz": 0.144}, "H2": {"Vzz_1e21_V_per_m2": 2.88, "asymmetry": 0.07, "isotope": "2H", "quadrupole_coupling_size_MHz": 0.199, "highest_NQR_line_MHz": 0.153}, "H3": {"Vzz_1e21_V_per_m2": 2.94, "asymmetry": 0.08, "isotope": "2H", "quadrupole_coupling_size_MHz": 0.203, "highest_NQR_line_MHz": 0.156}, "H4": {"Vzz_1e21_V_per_m2": 2.95, "asymmetry": 0.07, "isotope": "2H", "quadrupole_coupling_size_MHz": 0.204, "highest_NQR_line_MHz": 0.157}, "H5": {"Vzz_1e21_V_per_m2": 2.8, "asymmetry": 0.06, "isotope": "2H", "quadrupole_coupling_size_MHz": 0.194, "highest_NQR_line_MHz": 0.148}, "H6": {"Vzz_1e21_V_per_m2": 2.85, "asymmetry": 0.08, "isotope": "2H", "quadrupole_coupling_size_MHz": 0.197, "highest_NQR_line_MHz": 0.151}, "H7": {"Vzz_1e21_V_per_m2": 2.89, "asymmetry": 0.09, "isotope": "2H", "quadrupole_coupling_size_MHz": 0.199, "highest_NQR_line_MHz": 0.154}, "H8": {"Vzz_1e21_V_per_m2": 2.9, "asymmetry": 0.05, "isotope": "2H", "quadrupole_coupling_size_MHz": 0.2, "highest_NQR_line_MHz": 0.153}, "H9": {"Vzz_1e21_V_per_m2": 2.8, "asymmetry": 0.05, "isotope": "2H", "quadrupole_coupling_size_MHz": 0.194, "highest_NQR_line_MHz": 0.148}, "Zn": {"Vzz_1e21_V_per_m2": -14.6, "asymmetry": 0.3, "isotope": "67Zn", "quadrupole_coupling_size_MHz": 43.2, "highest_NQR_line_MHz": 12.7}, "C1": {"Vzz_1e21_V_per_m2": 3.99, "asymmetry": 0.08}, "C2": {"Vzz_1e21_V_per_m2": 2.6, "asymmetry": 0.72}, "C3": {"Vzz_1e21_V_per_m2": 2.87, "asymmetry": 0.16}, "C4": {"Vzz_1e21_V_per_m2": 2.39, "asymmetry": 0.63}, "C5": {"Vzz_1e21_V_per_m2": -1.72, "asymmetry": 0.14}, "C6": {"Vzz_1e21_V_per_m2": 3.05, "asymmetry": 0.61}, "C7": {"Vzz_1e21_V_per_m2": 3.09, "asymmetry": 0.11}, "C8": {"Vzz_1e21_V_per_m2": 2.96, "asymmetry": 0.15}, "C9": {"Vzz_1e21_V_per_m2": 3.61, "asymmetry": 0.07}}}, "ground_state": {"method": "r²SCAN+rVV10", "program": "dft", "energy_above_hull_meV_per_atom": 199, "magnetic_order": "none"}, "notes_on_the_results": {"notes": ["By Löwdin's projections, N1's p orbital along the axis of Vzz holds 1.59 electrons, and the two across it 1.18 each on average; N2's p orbital along the axis of Vzz holds 1.61 electrons, and the two across it 1.16 each on average. These counts move charge from anions to cations, so they compare only between sites with like neighbours, and to about 0.03 electron. In our tests such counts followed large changes of a gradient, but not always those of about 10%.", "The remaining notes are on the crystal's structure and ground state.", "Its volume ends 5% smaller than in the measured structure from which it began. The calculation leaves out thermal and zero-point expansion.", "In our tests on crystals of molecules, so narrow a gap in r²SCAN+rVV10 was typically 25 to 40% narrower than HSE06's, which may itself be too narrow."]}, "run_times": {"this_property": ["r²SCAN+rVV10 single point with electric field gradients (76 atoms, 60 k-points): 21 s on 16 vCPUs (AMD EPYC).", "r²SCAN+rVV10 single point (76 atoms, 60 k-points): 51 s on 16 vCPUs (AMD EPYC).", "Together these used 19 vCPU-minutes."]}}